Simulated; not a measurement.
{"formula": "CsC6", "space_group": "P6_3/mmc", "property": "electric field gradients and quadrupole couplings", "method": {"name": "r²SCAN", "program": "dft", "known_error": "In our tests on 74 crystals, 83 quadrupole couplings of various elements lay typically 10% from the measured ones, and within 25% four times in five, though small ones can be far off."}, "notes": ["The gradients are for atoms at rest. Vzz is the tensor's principal value of largest size. A coupling is the size of eQVzz/h, for the isotope's tabulated quadrupole moment Q (Stone, IAEA, INDC(NDS)-0833, 2021)."], "caution": "Some of these results are doubtful; see the notes after them.", "structure": {"cell": {"a": 4.301, "c": 11.864}, "sites": [["Cs", "2c", "1/3", "2/3", 0.25], ["C", "12i", 0.3334, 0, 0]], "relaxed_in": "r²SCAN", "starting_structure": "a calculated one from the Open Quantum Materials Database"}, "values": {"sites": {"Cs": {"Vzz_1e21_V_per_m2": -19.7, "asymmetry": 0.0, "Vzz_axis": "along c", "isotope": "133Cs", "quadrupole_coupling_size_MHz": 1.63, "highest_NQR_line_MHz": 0.35}, "C": {"Vzz_1e21_V_per_m2": 1.4, "asymmetry": 0.0}}}, "ground_state": {"method": "r²SCAN", "program": "dft", "energy_above_hull_meV_per_atom": 5, "magnetic_order": "none"}, "notes_on_the_results": {"notes": ["At C, a coarser mesh of k-points may change the gradient by up to a quarter, or by 0.04 × 10²¹ V/m² where it is small."]}, "run_times": {"this_property": ["r²SCAN single point with electric field gradients (14 atoms, 1,350 k-points): 8 s on 16 vCPUs (Intel Xeon).", "r²SCAN single point with electric field gradients (14 atoms, 720 k-points): 11 s on 4 vCPUs (Intel Xeon).", "Together these used 2.9 vCPU-minutes."]}}